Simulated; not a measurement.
{"formula": "Sr3LaFe4O12", "space_group": "Im-3m", "property": "orbital make-up of the electronic states", "method": {"name": "r²SCAN+U (U = 2.5 eV on Fe), with Löwdin's projections of the states", "program": "our DFT code", "known_error": "In our tests on eleven compounds of Cr to Ni, VASP's U, which acts on other orbitals than our DFT code's, gave the d states 1 to 9 points more of the valence edge, in one made the lowest empty state another band's, and moved the d states' centre up by up to 0.4 eV and the anion's p down by up to 0.6 in the five where those were compared, while another choice of orbitals often changes a share by 10 to 60% of itself."}, "notes": ["Our DFT code projects the states on free atoms' orbitals, made orthogonal by Löwdin's method, and our own script averages over energy, so counts and shares are approximate.", "A shell's centre is the mean energy of the middle 80% of its filled states, over all its element's atoms, and its marks are the means around their 10% and 90% points. Its count includes its share of the bonds, so a formally empty shell has one too.", "What a shell has below the lowest energy that is counted, as in the 2s bands of N, O and F, is left out, so its count can be short.", "Energies are from the Fermi level, and states are counted down to −12 eV. A shell may have gaps between its marks, so its centre is a mean and needn't be a level. Weight in a distant band can pull a mark far out, and the centre too.", "The U lowers the filled states of the shell that it acts on and raises the empty ones, so these figures depend on its size.", "Densities of states are of both spins, and are converged to about 5%, except beside narrow peaks and in dips. Those at the Fermi level are averaged over about 0.1 eV, so beside a steep edge they take in its tail.", "The rest of the states lies in shells that aren't named, such as most elements' outer s, or in no orbital, as between the atoms. Most metals' empty p shells aren't projected on, so their neighbours' counts and shares take in part of that weight.", "The empty d shell of Sr is projected on for the shares, and not for the counts.", "The d shells of Sr and La are wide enough to take in part of the neighbours' states, so their weight in the filled states and at the Fermi level can be too high.", "The f shell of La is empty in the free atom, so its count is mixed in from other states, and its weight in the filled states and at the Fermi level depends much on the projection.", "The remaining notes are on the crystal's structure and ground state.", "r²SCAN+U can choose the wrong magnetic order, or give one to a crystal that really has none."], "caution": "The crystal's structure or ground state is in some doubt; see the notes after the results.", "structure": {"cell": {"a": 7.74}, "sites": [["Sr", "6b", 0, 0.5, 0.5], ["La", "2a", 0, 0, 0], ["Fe", "8c", 0.25, 0.25, 0.25], ["O", "24h", 0, 0.2465, 0.2465]], "relaxed_in": "r²SCAN+U (U = 2.5 eV on Fe)", "starting_structure": "a guess, made by putting other elements into another crystal's structure, and relaxing or resizing it with learned potentials"}, "values": {"filled_shells": {"La 5d": {"electrons_per_atom": 1.1, "centre_eV": -3.29, "lower_mark_eV": -5.8, "upper_mark_eV": -1.8}, "La 4f": {"electrons_per_atom": 0.2, "centre_eV": -2.34, "lower_mark_eV": -5.0, "upper_mark_eV": -1.2}, "Fe 3d": {"electrons_per_atom": 5.6, "centre_eV": -6.35, "lower_mark_eV": -7.8, "upper_mark_eV": -2.7}, "O 2p": {"electrons_per_atom": 5.1, "centre_eV": -2.96, "lower_mark_eV": -5.9, "upper_mark_eV": -1.2}}, "states_at_the_fermi_level_per_eV_per_atom": 0.12, "mean_states_per_eV_per_atom_in_ranges_from_the_fermi_level": {"−1.5 to 0 eV": 0.37, "−0.3 to 0 eV": 0.11, "0 to 0.3 eV": 0.09, "0 to 1.5 eV": 0.16}, "shares_at_the_fermi_level_percent": {"O 2p": 72, "Fe 3d": 23, "the rest": 5}, "states_at_the_fermi_level_per_eV_per_atom_of_its_element": {"Sr 4d": 0.001, "La 5d": 0.002, "La 4f": 0.002, "Fe 3d": 0.13, "O 2p": 0.14}}, "ground_state": {"method": "r²SCAN+U", "program": "our DFT code", "energy_above_hull_meV_per_atom": 0, "magnetic_order": "ferromagnetic"}, "notes_on_the_results": {"notes": ["Within 1.5 eV of the Fermi level the density of states, per eV and atom and averaged over about 0.1 eV, is highest (0.95) at the lower end of that range. Within 1.5 eV of the Fermi level it is lowest (0.082) at +0.25 eV.", "The remaining notes are on the crystal's structure and ground state.", "The Fe ions lie on a symmetry axis and, by a rough count from the net moment, may have their d level partly filled, and no run started from a Jahn–Teller distortion that alternates from ion to ion. So r²SCAN+U could have missed a gap that needs such a distortion, or an order of the orbitals or charges.", "The electrons with a U may settle in several states, and this is the lowest that a search found in this cell.", "The crystal comes out as a metal with its U, which suits insulators: a U favours moments, and an order of charges or orbitals that would open a gap can be missed."]}, "run_times": {"this_property": ["Our DFT code, r²SCAN+U single point with density of states, 2 runs (20 atoms, 7×7×7 k-mesh, 12×12×12 k-mesh for the density of states, spin-polarised): 35 to 44 s each on 16 vCPUs (AMD EPYC).", "Of these, the runs added for the analysis of the shells (methods run: r²SCAN+U) used 9.3 vCPU-minutes.", "Of these, the runs added for the analysis of the Fermi level (methods run: r²SCAN+U) used 12 vCPU-minutes.", "A calculation may also rest on runs that weren't added for it."]}}